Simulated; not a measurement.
{"formula": "GaAlP2", "space_group": "R3m", "property": "point defect", "of": {"defect": "interstitial Al"}, "method": {"name": "HSE06 supercell at one k-point, with the atoms held where r²SCAN left them after a search in PBEsol, and corrected for its size", "program": "VASP 6.6.1, with our DFT code for the band gap and the permittivities, and pydefect 0.10.1 for the correction", "known_error": "This sort of defect wasn't checked systematically, but donors' levels deeper than 0.1 eV were 0.3 eV from measured ones on average, and anion vacancies' 0.5 eV."}, "notes": ["Charges from +3 to +1 were calculated, in a supercell of 48 atoms whose images lie 10.2 Å apart. There, at one mean-value k-point, away from Γ, VASP relaxed eight defect structures with PBEsol, and then, with r²SCAN, the best at each charge that the defect held. A relaxation stops, often at its first step in the second functional, once it is predicted to gain under 4 meV more in the first or 8 meV in the second, and that gain is counted. One that runs out of steps may have up to 50 meV left. The size correction (after Kumagai and Oba) uses a static permittivity of 10.4 to 10.5 by axis.", "Each charge's spin was chosen in PBEsol, at a k-point that splits degenerate levels, so a higher one may be the true one. Only its likeliest places were calculated, so a lower one may have been missed. Only the nearest neighbours are listed, so longer bonds may be left out.", "The remaining notes are on the crystal's structure and ground state.", "The gap in r²SCAN is typically 20 to 30% too narrow, by our tests."], "caution": "Some of these results are doubtful; see the notes after them.", "values": {"host_band_gap_eV": 2.26, "stable_charges": [3, 2, 1, 0], "further_charges_may_be_stable": true, "transition_levels": [{"charges": "+3/+2", "above_valence_band_eV": 1.01, "below_conduction_band_eV": 1.25}, {"charges": "+2/+1", "above_valence_band_eV": 1.23, "below_conduction_band_eV": 1.03}, {"charges": "+1/0", "above_valence_band_eV": 2.21, "below_conduction_band_eV": 0.05, "kind": "shallow donor"}]}, "structure": {"cell": {"a": 3.866, "c": 18.936}, "sites": [["Ga", "3a", 0, 0, 0], ["Al", "3a", 0, 0, 0.4997], ["P", "3a", 0, 0, 0.125], ["P", "3a", 0, 0, 0.6249]], "relaxed_in": "r²SCAN", "starting_structure": "a guess, made by putting other elements into another crystal's structure, and relaxing or resizing it with learned potentials"}, "ground_state": {"method": "r²SCAN", "program": "our DFT code", "energy_above_hull_meV_per_atom": 3, "magnetic_order": "none"}, "notes_on_the_results": {"notes": ["VASP then ran HSE06 on three of the defect's structures and on the perfect cell, with the atoms held. Those are the states that were stable in r²SCAN or might become so, and the hybrid hasn't tested any other charge. The valence-band top is the perfect cell's highest level, moved by r²SCAN's step from its k-point to the true top, and the gap of 2.3 eV is HSE06's by our DFT code.", "As the Fermi level rises through the gap, the defect's charge goes from +3 to +2, then +1, then 0. (+3/+2) lies 1.01 eV above the valence-band top and 1.25 eV below the conduction-band bottom. (+2/+1) lies 1.23 eV above the valence-band top and 1.03 eV below the conduction-band bottom. (+1/0) is shallow: no supercell had that charge, and a hydrogen-like model with a calculated band mass of 0.42 free-electron masses binds it by roughly 0.053 eV. No negative state was found to be stable in the gap.", "Counting from the valence-band top, the study from r²SCAN's energies, in the same gap, has (+3/+2) at 1.00 eV; (+2/+1) at 1.31 eV; (+1/0) shallow, about 0.053 eV from the conduction-band bottom by a hydrogen-like model.", "At a charge of +3, it has 4 P at 2.36 Å. At a charge of +2, with one unpaired electron and 53% of the atoms' spin on one Al and two Ga, it has 4 P at 2.39 Å, 3 Al at 2.85 to 2.87 Å and 3 Ga at 2.86 Å. At a charge of +1, it has 1 Ga at 2.57 Å, 6 P at 2.57 to 2.83 Å and 3 Al at 2.60 Å.", "No run was made at a charge of 0, so a deeper state there isn't ruled out. No run was made at a negative charge, since the search stops where PBEsol shows no level of the defect's own for more electrons, so such a state isn't ruled out.", "A shallow level's depth isn't the hybrid's own, since the model takes its mass and permittivity from the study in r²SCAN. The charge +2 is stable by only 0.11 eV, which is within this method's error, so it may not be stable at all."]}, "run_times": {"this_property": ["Our DFT code, r²SCAN single point (4 atoms, 108 k-points): 4 s on 4 vCPUs (AMD EPYC).", "Our DFT code, HSE06 single point with band energies (4 atoms, 108 k-points, bands at 1 k-point): 13 s on 16 vCPUs (AMD EPYC).", "Our DFT code, r²SCAN single point with band energies (4 atoms, 256 k-points, bands at 4 k-points): 3 s on 4 vCPUs (AMD EPYC).", "Our DFT code, r²SCAN DFPT Γ-point phonons, permittivity and Born charges with their ground state (4 atoms, 196 k-points, further k-points of its own for the field's response): 23 s on 4 vCPUs (AMD EPYC).", "pydefect, finite-size charge corrections, 14 runs: 1 to 2 s each on 4 vCPUs, summing to 26 s.", "Its runs, timed or not, include those on the perfect crystal, and the semilocal search for the defect's structures."]}}